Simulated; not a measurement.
{"formula": "Fe2NiPd9", "space_group": "P4/mmm", "property": "plasma frequency and Fermi velocity", "method": {"name": "r²SCAN", "program": "The DFT code and BoltzTraP2 26.3.1", "known_error": "In our tests on 28 metals, its plasma frequencies missed the measured ones by 13% in the median and were mostly too high, most of all in the magnets Fe and FeSn, at 1.7 and 2.6 times the measured."}, "notes": ["BoltzTraP2 interpolated the bands from 14700 irreducible k-points. The sums over the Fermi surface are at 300 K, without spin–orbit coupling. The plasma frequency is Drude's, unscreened. All electrons are taken to have one mean free path λ, which isn't calculated. Correlations that make electrons heavier are left out.", "These are the figures of the magnetic order that is given, and can change much with that order.", "The remaining notes are on the crystal's structure and ground state.", "r²SCAN puts the magnetic metals Cr, Fe and Co too low in energy beside many of their compounds, so one that has been made can seem unstable, most of all where that element is among its competing phases.", "r²SCAN can give a metal moments that are too large, or that the real one lacks, and can choose the wrong order."], "structure": {"cell": {"a": 3.856, "c": 11.516}, "sites": [["Fe", "2g", 0, 0, 0.3296], ["Ni", "1a", 0, 0, 0], ["Pd", "1c", 0.5, 0.5, 0], ["Pd", "2e", 0, 0.5, 0.5], ["Pd", "2h", 0.5, 0.5, 0.3334], ["Pd", "4i", 0, 0.5, 0.1671]], "relaxed_in": "r²SCAN", "starting_structure": "a calculated one from the Alexandria database"}, "values": {"plasma_frequency_eV": 5.14, "rms_fermi_velocity_1e5_m_per_s": 4.39, "resistivity_times_mean_free_path_1e-16_ohm_m2": 11.6, "lowest_plasma_frequency_eV": 4.97, "highest_plasma_frequency_eV": 5.23, "resistivity_times_mean_free_path_along_best_axis_1e-16_ohm_m2": 10.9, "resistivity_times_mean_free_path_along_worst_axis_1e-16_ohm_m2": 13.6, "spin_polarisation_of_current_percent": 58}, "ground_state": {"method": "r²SCAN", "program": "dft", "energy_above_hull_meV_per_atom": 38, "magnetic_order": "ferromagnetic"}, "notes_on_the_results": {"notes": ["The plasma frequency is 5.23 eV in the ab plane and 4.97 along c, with a root mean square of 5.14.", "The resistivity times λ is 10.9 × 10⁻¹⁶ Ω m² in the ab plane and 13.6 along c, with a harmonic mean of 11.6.", "The mean plasma frequency is 4.57 eV for the majority spin and 2.37 eV for the minority spin, which add in squares. In these sums the two spins have 0.12 and 0.63 states per eV and atom, with root-mean-square velocities of 9.67 and 2.21 × 10⁵ m/s. With one relaxation time, the current's spin polarisation is 58%, in favour of the majority spin."]}, "run_times": {"this_property": ["r²SCAN single point with band energies, 81 runs (12 atoms, 486 k-points, spin-polarised): from 35 s (bands at 56 k-points) to 3.7 min (bands at 324 k-points) on 16 vCPUs, summing to 88 min.", "BoltzTraP2, band interpolation and Boltzmann transport, 5 runs (12 atoms): from 32 s (22 bands, 56 irreducible k-points) to 64 s (25 bands, 1,944 irreducible k-points) on 4 vCPUs (Intel Xeon), summing to 3.7 min.", "BoltzTraP2, band interpolation and Boltzmann transport, 2 runs (12 atoms, 25 bands): 2.8 min (5,325 irreducible k-points) and 22 min (14,700 irreducible k-points) on 32 vCPUs.", "Together these used 37 vCPU-hours."]}}